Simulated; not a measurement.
{"film": "amorphous In–Ga–Zn oxide (In:Ga:Zn = 2:3:1)", "defect": "one added F", "series": "Added F atoms in amorphous In–Ga–Zn oxide (In:Ga:Zn = 2:3:1), from site to site", "method": "Plane-wave PAW DFT in our DFT code, at the one k-point (¼, ¼, ¼) and at the film's own fixed lattice. r²SCAN found the structures, with the middle of a smooth cutoff at 330 eV in the searches and then at 540 eV. HSE06, DD-PBE0 and HISS are single points at those structures, at 510 eV. DD-PBE0 has 1/ε∞ = 0.282 of exact exchange, by the film's calculated ε∞, and HISS is a double range-separated hybrid. An even number of electrons was relaxed without spin, and then tested for a lower magnetic state in r²SCAN, but not in the hybrids. \"HSE06, relaxed\" is no single point, but has each structure converged again in HSE06. At each charge DFT relaxed starting structures about the site. Where a first round of those gave a form of the wanted sort, with an even number of electrons, a learned potential proposed more. The lowest form of that sort was taken, which needn't be the lowest in the cell. Where hops were searched, it then settled, step by step, into any lower minimum that it reaches with its charge kept, either over less than 0.2 eV or, if that minimum is no hop away, by a way no higher than its lowest hop. The film wasn't annealed about it. Only the ion F⁻ was searched, between the film's atoms or in the place of an O that it pushes out. The first starts lay within about 3.5 Å of the chosen O, and were followed wherever they relaxed to. A formation energy has the Fermi level at the same method's conduction edge, counts F from ½F₂ at rest, and has Kumagai and Oba's correction for a charge's images. The edges are from a 2×2×2 mesh through Γ. Electrons that spread over more than a quarter of the atoms are the band's, and give no value. Atoms' charges and spins, lengths and harmonic wavenumbers are r²SCAN's, the last with all but the defect's own atoms held. A free energy adds the ideal gases, those atoms' modes and an O₂'s spin states, less the chosen O's three modes for each O of the film that those atoms include or replace, and no other change in the film's vibrations or edges. To see whether the glass itself had relaxed, each of r²SCAN's forms was undone and relaxed, which can miss a gain. A form one hop away wasn't, and may include one. It's the end of a hop that was recorded, and others may end lower. In, Ga and Zn count as bonded to O, F or N within 2.65, 2.35 and 2.5 Å, and to Cl within 0.35 more. Two anions are bonded within 2.1 Å, or 2.3 with Cl. A metal's count of O leaves out an added O₂. Its bond to O is broken or made if it passes that length by 0.15 Å on both sides. Coordinates are in Å from the middle of the defect's anions, or from the O that has most of a lone hole, as are a form's distances to the chosen site and to other forms. The film's change leaves out any atom that is added or taken out, with its bonds.", "film's_making": "The film is modelled by 8 cubic, periodic and stoichiometric cells of 174 atoms, with no surface and no hydrogen of their own. A learned potential cooled each from a melt, at 10 K/ps from 1,900 to 700 K, at no pressure. r²SCAN relaxed the cells to zero pressure, though a cube keeps a shear stress of about 1 GPa, and aged them: it put a vacancy (neutral, and +2) or a proton at each O, or a hydride beside each metal atom, relaxed, undid that and relaxed again, and kept any form that was over 0.04 eV lower with no O–O or metal–metal bond. A wider search can still find lower ones. A sputtered or ALD film isn't made so, and its structure may differ.", "known_errors": "At 30 sites of ten such defects in three compositions, r²SCAN's search was repeated with up to twice the starts and other random shakes. Of their 55 forms, 51 kept their energy within 0.05 eV. The other four differed by 0.3 to 0.5 eV (20 to 35% of r²SCAN's mean gap), two each way, so a search can miss a lower form. In cells four times as large, relaxed again in r²SCAN at the lower cutoff and with no new search, 55 formation energies moved by 0.13 eV, and 39 levels by 0.12 (root mean squares; both about 9% of that gap). Those of charged added O, of two holes and of two trapped electrons moved by up to 0.5. At the same structures, 16 r²SCAN levels differed in VASP by 0.04 eV, and 47 formation energies by 0.08 (root mean squares; 3 and 6% of that gap).", "lab_check": "No energy or level of this defect in an amorphous film was compared with a measurement, so those and their trends with composition are unchecked. In crystals, the enthalpies of making ZnF₂ and GaF₃ from their metals' oxides and F₂, with O₂ given off, were compared with measured ones, at 298 K and with r²SCAN's harmonic modes. HSE06's were 2.5% off (0.05 eV for each F; a root mean square), within our bar of 0.2 eV, r²SCAN's and DD-PBE0's 3%, and HISS's 6%. HSE06's gap of amorphous InGaZnO₄ is 21% under measured ones, and DD-PBE0's and HISS's are 8 to 9% over.", "cell": {"atoms": "In24 Ga36 Zn12 O102", "side_Å": 12.95, "film's_density_g/cm³": 5.81}, "site": "cell 3, site 127, an O that was chosen at random, apart from its cell's others", "cell's_gap_eV": {"r²SCAN": 1.6, "HSE06": 2.73, "DD-PBE0": 3.75, "HISS": 3.66, "HSE06, relaxed": 2.84}, "calculated_static_permittivity_in_the_correction": 12.9, "charges": [{"charge": "−1", "starting_structures": "45", "it_is": "a fluoride ion", "its_anions": [{"atom": "F", "its_metals_(and_how_many_O_each_has)": "Zn at 2.14 Å (4 O), In at 2.20 Å (5 O), In at 2.29 Å (4 O)", "Bader_charge_e": -0.8}], "from_the_chosen_site_Å": 7.13, "film's_change": {"furthest_move": "O by 2.38 Å", "move_over_0.5_Å": "1 O and 1 Zn", "bonds_broken": "1 In–O", "bonds_made": "1 Ga–O and 1 Zn–O"}, "atoms_within_3.5_Å_xyz": "F 0.00 0.00 0.00; Zn -1.72 -0.95 0.84; In 0.81 -0.32 -2.02; In 0.67 0.63 2.09; O -0.61 -0.96 2.44; O 0.49 1.73 -2.07; O 1.89 -1.93 -0.78; O 2.62 0.19 1.40; O -1.21 2.78 0.32; O -2.69 0.55 1.60; O -2.80 -1.30 -0.77; Ga 3.13 -0.76 -0.07; O 2.97 0.62 -1.42; O -0.78 -0.99 -3.14; O -0.16 -3.27 1.06", "its_own_atoms'_wavenumbers_cm⁻¹": [365, 217, 199], "formation_energy_eV": {"r²SCAN": -3.45, "HSE06": -3.49, "DD-PBE0": -3.99, "HISS": -4.21, "HSE06, relaxed": -3.5}, "of_which_the_images'_correction_in_r²SCAN_eV": 0.08, "to_add_for_a_free_energy_eV": {"against": "1 bar of F₂", "100 °C": 0.32}}], "note_on_the_runs": "A run of rough relaxations has up to four, with the time of all and the steps of the longest.", "run_times": ["rough r²SCAN relaxations of a search, in our DFT code, 13 runs (174 to 175 atoms): 110 to 1,723 s each on 4 vCPUs (AMD EPYC, Intel Xeon).", "relaxations with a learned potential, and not DFT (175 atoms): 7 s on one shared H100.", "r²SCAN relaxation and single point, in our DFT code, 2 runs (174 to 175 atoms): 216 to 245 s each on 8 vCPUs (AMD EPYC).", "single points in HSE06, DD-PBE0, HISS, with the search for lower states, in our DFT code, 2 runs (174 to 175 atoms): 43 s each on one H100.", "HSE06 relaxation and single point, in our DFT code, 2 runs (174 to 175 atoms): 22 to 25 s each on one H100.", "r²SCAN force constants by finite differences, in our DFT code, 2 runs (174 to 175 atoms): 174 to 632 s each on 8 vCPUs (AMD EPYC, Intel Xeon).", "the molecule F₂ in each method, with its modes, in our DFT code (2 atoms): 118 s on 8 vCPUs (AMD EPYC).", "rough r²SCAN relaxations of a search, in our DFT code (174 atoms): 38 s on 8 vCPUs (AMD EPYC).", "single points in r²SCAN, HSE06, DD-PBE0, HISS, with the search for lower states, in our DFT code (174 atoms): 139 s on one H100.", "single points in HSE06, with the search for lower states, in our DFT code (174 atoms): 41 s on one H100."]}